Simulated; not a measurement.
{"formula": "CsKGeF6", "space_group": "P312", "property": "spin–orbit splittings at the band edges", "method": {"name": "r²SCAN with spin–orbit coupling", "program": "dft", "known_error": "In our tests on 11 semiconductors with no atom heavier than tellurium, r²SCAN's split-off energies were typically 5% under the measured ones (in Carrier and Wei, arXiv:cond-mat/0403409), while its gaps are usually too narrow, and its spin splittings have had only one test against measurement (Sakano et al., arXiv:1205.3005)."}, "notes": ["The bands, and so the gap, were made self-consistent with spin–orbit coupling, with no atom moved.", "The remaining notes are on the crystal's structure and ground state.", "The gap of a halide in r²SCAN is typically 25 to 35% too narrow, by our tests."], "structure": {"cell": {"a": 6.188, "c": 5.733}, "sites": [["Cs", "1a", 0, 0, 0], ["K", "1d", "1/3", "2/3", 0.5], ["Ge", "1f", "2/3", "1/3", 0.5], ["F", "6l", 0.4284, 0.0928, 0.6808]], "relaxed_in": "r²SCAN", "starting_structure": "a calculated one from the Alexandria database"}, "values": {"r²SCAN_gap_without_the_coupling_eV": 6.89, "r²SCAN_gap_with_the_coupling_eV": 6.89, "valence_top_at": "Γ", "conduction_bottom_at": "Γ", "valence_spin_splitting_meV": 0, "valence_spin_splitting_coefficient_α_eV_Å": "under 0.05", "conduction_spin_splitting_meV": 0, "conduction_spin_splitting_coefficient_α_eV_Å": "under 0.05"}, "ground_state": {"method": "r²SCAN", "program": "dft", "energy_above_hull_meV_per_atom": 52, "magnetic_order": "none"}, "notes_on_the_results": {"notes": ["Without the coupling, the valence edge at Γ has three levels within 62 meV. With it, the second pair of levels there lies 51 meV lower than the first, and the third 79 meV lower. The closest fit to one threefold level has a split-off energy of 35 meV. That doesn't count as a value, since unrelated levels can fit so small an energy by chance.", "Without the coupling, the conduction edge isn't a threefold level that lies clear of the other bands, so it gets no split-off energy.", "Spins at the valence edge: the band's two branches lie within 1 meV of each other. Near Γ they have no splitting that is linear in k, or one with a coefficient under 0.05 eV Å.", "Spins at the conduction edge: the band's two branches lie within 1 meV of each other. Near Γ they have no splitting that is linear in k, or one with a coefficient under 0.05 eV Å."]}, "run_times": {"this_property": ["r²SCAN+SOC single point with band energies (9 atoms, 4×4×4 k-mesh, with a search for the band edges over many further k-points): 24 s on 16 vCPUs (Intel Xeon)."]}}